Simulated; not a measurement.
{"formula": "Ag6TaNbS8", "space_group": "P-4m2", "property": "lattice thermal conductivity", "of": {"temperature_K": 300}, "method": {"name": "the phonons' Boltzmann equation with three-phonon, four-phonon and isotope scattering, and wave-like tunnelling between branches, on forces from r²SCAN+rVV10", "program": "The DFT code, phono3py 4.13 and FourPhonon 1.3, with our own scripts for the force constants", "known_error": "In our test of r²SCAN near 300 K on 7 crystals with such strongly damped phonons, it was typically a factor of 1.4 from the measured value, and mostly too low."}, "notes": ["Ta and Nb are ordered here on sites with like surroundings, over which a real sample may mix them at random. The conductivity is the ordered model's. Scattering by disorder is left out, so the disordered alloy's may be several times lower, above all where it mixes unlike masses.", "The conductivity is a mean over directions, for the perfect lattice as it is at 0 K, whether or not that survives to this temperature.", "The force constants were fitted to the forces in 86 randomly displaced supercells, with Born charges found by perturbation theory with r²SCAN.", "The strongest bonds set the cubic forces' share, which says little of a loosely held atom.", "The carriers' medians are weighted by the heat that each mode carries, and that of the free path needn't be the product of the other two. These medians follow whichever modes still carry the heat, so more scattering can raise them.", "Branches are counted from the lowest at each wavevector.", "The phonons' mesh has 441 wavevectors, and a listed mode's share of the heat is that of all its equivalent wavevectors together. The modes nearest Γ also stand for the longer waves that the mesh misses, so their shares, and those of the lowest frequencies, depend on the mesh. The four-phonon rates are sampled at random, so the lifetime and share of a mode that is scattered mostly that way can be far off.", "Tunnelling between branches is in the conductivity, and is left out of the shares of the heat and of the medians.", "An element's sites are numbered in the order in which the structure lists them.", "Wavevectors q are in the reciprocal axes of the conventional cell.", "The values leave out spin–orbit coupling.", "The remaining notes are on the crystal's structure and ground state.", "r²SCAN+rVV10 puts Cu's and Ag's filled d levels too high, so such a compound's gap is typically 0.6 to 1.1 eV too narrow, and can close."], "caution": "Some of these results are doubtful; see the notes after them.", "structure": {"cell": {"a": 8.489, "c": 6}, "sites": [["Ag", "1a", 0, 0, 0], ["Ag", "1b", 0.5, 0.5, 0], ["Ag", "4i", 0.2488, 0.2488, 0.5], ["Ta", "1c", 0.5, 0.5, 0.5], ["Nb", "1d", 0, 0, 0.5], ["S", "4j", 0.2253, 0, 0.2743], ["S", "4k", 0.2756, 0.5, 0.2762]], "relaxed_in": "r²SCAN+rVV10", "starting_structure": "a guess, made by putting other elements into another crystal's structure, and relaxing or resizing it with learned potentials"}, "values": {"conductivity_W_per_m_K": 1.5, "conductivity_by_axis_W_per_m_K": {"a": 1.5, "b": 1.5, "c": 1.5}, "isotopically_pure_conductivity_W_per_m_K": 1.5, "conductivity_in_100_nm_grains_W_per_m_K": 1.0, "conductivity_by_axis_within_one_100_nm_grain_W_per_m_K": {"a": 0.99, "b": 0.99, "c": 1.0}, "frequency_below_which_heat_is_carried_in_100_nm_grains_cm-1": {"50%": 24, "90%": 49}, "percent_of_heat_by_the_lowest_three_branches_in_100_nm_grains": 55, "lattice_thermal_diffusivity_mm2_per_s": 1.1, "isochoric_heat_capacity_MJ_per_m3_K": 1.4, "heat_carriers": {"median_free_path_nm": 44, "median_speed_km_per_s": 1.6, "median_lifetime_ps": 24, "percent_of_heat_capacity_that_carries_half_the_heat": 0.63}, "frequency_below_which_heat_is_carried_cm-1": {"50%": 22, "90%": 44}, "percent_of_heat_by_frequency_cm-1": {"0 to 10": 8, "10 to 20": 32, "20 to 30": 39, "30 to 40": 8, "40 to 50": 7, "50 to 60": 4, "over 60": 2}, "percent_of_heat_by_branch": {"1": 28, "2": 16, "3": 14, "4": 23, "5": 4, "6": 1, "7 to 48": 13}, "modes_that_carry_the_most_heat": [{"branch": 4, "at": "q = (1/7, 0, 1/9)", "equivalent_wavevectors": 8, "frequency_cm-1": 24, "speed_km_per_s": 2.8, "lifetime_ps": 38, "percent_of_heat": 6.2}, {"branch": 4, "at": "q = (1/7, 0, 0)", "equivalent_wavevectors": 4, "frequency_cm-1": 17, "speed_km_per_s": 2.9, "lifetime_ps": 67, "percent_of_heat": 6.0}, {"branch": 1, "at": "q = (1/7, 0, 1/9)", "equivalent_wavevectors": 8, "frequency_cm-1": 14, "speed_km_per_s": 1.9, "lifetime_ps": 60, "percent_of_heat": 4.4}, {"branch": 1, "at": "q = (2/7, 1/7, 1/9)", "equivalent_wavevectors": 16, "frequency_cm-1": 19, "speed_km_per_s": 1.7, "lifetime_ps": 43, "percent_of_heat": 3.8}, {"branch": 2, "at": "q = (1/7, 0, 0)", "equivalent_wavevectors": 4, "frequency_cm-1": 13, "speed_km_per_s": 2.2, "lifetime_ps": 63, "percent_of_heat": 3.3}, {"branch": 1, "at": "q = (1/7, 0, 0)", "equivalent_wavevectors": 4, "frequency_cm-1": 7, "speed_km_per_s": 1.2, "lifetime_ps": 200, "percent_of_heat": 2.9}, {"branch": 4, "at": "q = (0, 0, 1/9)", "equivalent_wavevectors": 2, "frequency_cm-1": 22, "speed_km_per_s": 3.3, "lifetime_ps": 41, "percent_of_heat": 2.8}, {"branch": 2, "at": "q = (2/7, 1/7, 0)", "equivalent_wavevectors": 8, "frequency_cm-1": 18, "speed_km_per_s": 2.2, "lifetime_ps": 35, "percent_of_heat": 2.7}], "heat_capacity_weighted_anharmonic_linewidth_percent_of_frequency": 4.4, "cubic_forces_at_classical_thermal_displacements_percent_of_harmonic": 20, "four_phonon_percent_of_heat_carrying_phonons_scattering": 39, "tunnelling_percent_of_conductivity": 7}, "ground_state": {"method": "r²SCAN+rVV10", "program": "dft", "energy_above_hull_meV_per_atom": 37, "magnetic_order": "none"}, "notes_on_the_results": {"notes": ["The conductivity would be 76% higher without four-phonon scattering, and 1% lower in the relaxation-time approximation.", "Our own correction for the longest sound waves, which phono3py's mesh samples poorly, gives 14% of the conductivity.", "The grains' walls are taken to scatter every phonon. The conductivity in grains includes 0.11 W/(m K) of tunnelling, which was calculated again with the walls' scattering added to the modes' widths. The values by axis within one grain include tunnelling.", "Tunnelling isn't calculated again for the mean values without four-phonon scattering and with one isotope of each element, but is held at 0.11 W/(m K).", "By the fitted force constants, the lowest optical mode at Γ is 12 cm⁻¹, moving the atoms mostly perpendicular to c, with 85% of its kinetic energy on Ag (85% on Ag3) and 15% on S; and the lowest mode of the waves that double the cell, at A, is 12 cm⁻¹, with 85% of its kinetic energy on Ag (42% on Ag3 and 22% on Ag2) and 15% on S. Under 40 cm⁻¹ the fit can be off by tens of cm⁻¹, and can hide a weak instability. A mode can be low because its atoms are heavy, so these shares needn't show which atom is held most loosely.", "At 300 K its phonons are strongly damped. Heat then also shifts their frequencies, which is left out, and can change the value by a third or more.", "In its harmonic spectrum, by frozen waves, a mode at Γ or on the zone's boundary is too soft, beside the calculation's noise, to be sure of its frequency or that it's real."]}, "run_times": {"this_property": ["Drawing of randomly displaced supercells: 1 s on 4 vCPUs (Intel Xeon).", "r²SCAN+rVV10 single point, 90 runs: from 9 s (48 atoms, 6 k-points) to 39 s (80 atoms, 9 k-points) on 16 vCPUs, summing to 26 min.", "r²SCAN DFPT permittivity and Born charges with their ground state (16 atoms, 54 k-points, further k-points of its own for the field's response): 19 s on 16 vCPUs (AMD EPYC).", "phono3py and FourPhonon, phonon Boltzmann transport with three-phonon scattering and randomly sampled four-phonon processes, after a fit of force constants to given forces (16 atoms, 441 three-phonon q-points): 3.5 min on 16 vCPUs (Intel Xeon).", "Together these used 7.8 vCPU-hours."]}}